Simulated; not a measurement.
{"fragment": "H2", "formula": "H2", "covered_by": "PF3*, 3 in the cell, or 3.0 a nm²", "face": "Rh(111)", "about": "Part of a network of reactions for the thermal atomic layer deposition of Rh on itself. The slab was cut from the crystal at rev-vdW-DF2's lattice (a = 3.811 Å), and is 6.6 Å thick, with its lowest 50% of atoms held. In rev-vdW-DF2's tests of this slab with Cl, CO and an adatom, a finer k-mesh than the energies' moved an energy of adsorption by up to 0.01 eV (0.6%), a wider cell (where the site was the same) by 0.04 eV (2.1%), and more held layers by 0.06 eV (3.0%), where the percentages are of those energies' mean size. The clean slab has no moment in rev-vdW-DF2, but r²SCAN+rVV10 has a magnetic state that is 3 meV an atom lower, which isn't used.", "method": "Plane-wave PAW DFT in our DFT code. rev-vdW-DF2 made the structures and vibrations, from starts that learned potentials proposed, and r²SCAN+rVV10, optB88-vdW and RPBE are single points on those structures. optB88-vdW is close kin to rev-vdW-DF2, so their agreement shows little. RPBE has no dispersion, so it binds large fragments too weakly, to the slab and to each other. A star marks what is adsorbed. Energies are electronic, with no zero-point energy unless they say so. PET-MAD ran with D3 dispersion. The slab is Rh64, with its lowest 32 atoms held, in a cell of 1.01 nm² by 22.5 Å, with a dipole correction. Its k-mesh is 2×2 shifted for structures and 3×3 shifted for energies, which are extrapolated from a Gaussian smearing of 0.2 eV. Each energy had a search for lower electronic states. rev-vdW-DF2's also tested for a magnet, and the other methods have spin only where it found one. In a bond or a structure the slab's atoms are marked (s) and the layer's (l), and z is from the slab's highest atom under the layer alone. Atoms count as bonded within 1.22 times the sum of their covalent radii plus 0.1 Å, and hollows of different stacking aren't told apart. Wavenumbers are with the slab held still, so by the reduced mass the stretch of a bond to one of its atoms is too low, by up to about half where that atom is much the lighter. The layer is held still too, so the stretch of a heavy atom's bond to one of its light atoms can be several times too low. The layer's copies are spectators, and whatever the equation names is added to them. Every structure has that same count, which stay whole on the slab but are arranged anew, and its energy is taken against the layer alone, as its own search arranged it, which needn't be the lowest way. What is added can squeeze the spectators into the rest of a small cell, which can cost more than on a wide face at this coverage. Only a metal atom that is added, bare or in a complex, may bond to spectators, and not if one of its ligands is their like. Any other bond to one counts as another species, and so as another step. Whether such a layer would form, or last at a process's temperature, isn't tested here.", "the_layer_alone_in_rev-vdW-DF2": {"copies_by_their_bonds": {"P to 1 Rh": 3}}, "known_errors": ["Against 9 binding energies of H, O and small molecules on Ru, Rh and Ir, derived from measurements, the mean absolute error was 0.33 eV (29% of the mean size) in rev-vdW-DF2, 0.49 (43%) in r²SCAN+rVV10, 0.33 (29%) in optB88-vdW and 0.29 (25%) in RPBE. In rev-vdW-DF2, all of them were too strong. RPBE's error is mostly that of NH₃ and two alkanes, which it binds too weakly or not at all. In rev-vdW-DF2, 7 differences between them of over 0.2 eV (0.61 on average) were 25% off, and 100% had the right sign. So rev-vdW-DF2 missed our pass mark (0.2 eV and 25%, with differences under 50% off and 85% right in sign). Trends between faces are barely tested. No measured case had a halogen, a precursor or a large ligand, or was on Mo or a compound.", "That check is of clean faces. Among spectators only two values were checked, water's binding among O on Ru and CO's barrier to burning among O on Rh (with 0.44 of a layer, against the measured 0.5), and the mean absolute error was 0.18 eV (20% of the mean size) in rev-vdW-DF2, 0.33 (37%) in r²SCAN+rVV10, 0.18 (21%) in optB88-vdW and 0.27 (30%) in RPBE. These are too few for a pass.", "A lower arrangement may exist. A fragment that is no step's reactant has seldom had such a start.", "Of 161 random states and tops on covered faces, a search twice as long from another seed found one lower by over 0.1 eV for 29 (18%), by 1.12 eV at most, and only a higher one for 25. It found one for 1 of the 2 that had none.", "In 14 random cases with no spin in the narrower cells, VASP's r²SCAN+rVV10 gave the saddles' heights over their two ends within 0.008 eV of this program's on average (1.0% of their mean size), and 0.04 eV at worst."], "search": "The learned potential PET-MAD relaxed 56 starts, and then 32 changes to the lowest. The starts brought the free molecule down onto the layer or into a hole in it, or took its poses from the clean face, so a lower form may lie behind a barrier. Some were set aside, as it broke up (7 starts). Another learned potential relaxed the lowest again. DFT relaxed 6 of the proposed structures.", "reaction": "H2(g) → H2*", "its_energy_eV": {"covered": {"rev-vdW-DF2": -0.47, "r²SCAN+rVV10": -0.65, "optB88-vdW": -0.4, "RPBE": -0.21, "range": "0.44 eV, 102% of their mean size (0.25 eV without RPBE)", "signs": "agree"}, "clean": {"rev-vdW-DF2": -0.47, "r²SCAN+rVV10": -0.65, "optB88-vdW": -0.39, "RPBE": -0.22}}, "rise_from_the_clean_face_eV": {"rev-vdW-DF2": 0.0, "r²SCAN+rVV10": 0.0, "optB88-vdW": -0.01, "RPBE": 0.01, "range": "0.02 eV, of values near zero (0.01 eV without RPBE)", "signs": "too near zero to tell"}, "entrance": "PET-MAD pressed the molecule through the layer onto the slab and lifted it off in several ways, and DFT relaxed only the highest point of the lowest one or two, with the height of its centre held and springs that keep its bonds from stretching far, which can raise it. A point whose layer then moved by over 0.8 Å is passed over, so the easiest way in may be lower. It lay 4.8 Å from the slab, and at 0.00 eV against the free molecule in rev-vdW-DF2. So no clear barrier over the gas was seen, but the potential may hide one further in.", "in_rev-vdW-DF2": {"bonded": "H to 1 Rh (×2)", "bonded_on_the_clean_face": "H to 1 Rh (×2)", "bonds_to_the_slab_Å": {"H1–Rh(s)": [1.67], "H2–Rh(s)": [1.67]}, "own_bonds_Å": {"H1–H2": 0.95}, "bader_charge_e": 0.03, "bader_charges_e": {"H1": 0.01, "H2": 0.01}, "work_function_eV": {"the_layer_alone": 5.61, "with_it": 5.47}, "wavenumbers_cm-1": "89 271 326 752 1805 2201", "to_the_nearest_spectators_Å": ["H2–F(l) 3.86", "H1–F(l) 3.88", "H1–F(l) 4.25"], "structure_Å": "H1 0.00 0.00 1.55; H2 0.79 -0.53 1.57; Rh(s) 0.42 -0.28 -0.04; F(l) 2.40 -3.77 2.91; F(l) -3.62 -0.24 2.92; F(l) 2.43 3.20 2.92"}, "doubts": ["Some of these results are doubtful; see the notes after them."], "notes_on_the_results": {"doubts": ["On PET-MAD 7 of 56 starts of H2* broke up, so it may split where it reaches the slab, as most of those starts put it in a ready hole in the layer. Its state is only the lowest that stayed whole.", "On PET-MAD 30 of 40 starts of H2* on the clean face broke up, so it may split as it lands. Its state is only the lowest that stayed whole."]}, "run_times": ["a search for a fragment's layers with the learned potential PET-MAD (96 atoms): 1,648 s on 16 vCPUs (AMD EPYC).", "anneals by molecular dynamics, and relaxations with a learned potential, and not DFT (76 atoms): 96 s on one shared H100.", "relaxations with a learned potential, and not DFT, 2 runs (76 to 78 atoms): 1 to 3 s each on one shared H100.", "rev-vdW-DF2 relaxation of a slab in our DFT code, 10 runs (76 to 78 atoms): 59 to 354 s each on 16 vCPUs (AMD EPYC, Intel Xeon).", "rev-vdW-DF2 single point on a slab in our DFT code, with a search for lower electronic states, 6 runs (76 to 78 atoms): 34 to 890 s each on 16 vCPUs (AMD EPYC, Intel Xeon).", "a search for a fragment's poses with the learned potential PET-MAD (66 atoms): 152 s on 16 vCPUs (AMD EPYC).", "a search for a fragment's poses among spectators with the learned potential PET-MAD (78 atoms): 460 s on 16 vCPUs (AMD EPYC).", "r²SCAN+rVV10 single point on a slab in our DFT code, with a search for lower electronic states, 4 runs (76 to 78 atoms): 117 to 227 s each on 16 vCPUs (AMD EPYC).", "optB88-vdW single point on a slab in our DFT code, with a search for lower electronic states, 4 runs (76 to 78 atoms): 39 to 123 s each on 16 vCPUs (AMD EPYC, Intel Xeon).", "RPBE single point on a slab in our DFT code, with a search for lower electronic states, 4 runs (76 to 78 atoms): 44 to 133 s each on 16 vCPUs (AMD EPYC, Intel Xeon).", "rev-vdW-DF2 force constants of an adsorbate by finite differences in our DFT code (78 atoms): 431 s on 16 vCPUs (Intel Xeon).", "rev-vdW-DF2 relaxation with a molecule's height held in our DFT code, with the learned potential PET-MAD choosing the steps, 2 runs (78 atoms): 43 to 71 s each on 16 vCPUs (AMD EPYC)."]}